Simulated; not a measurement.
{"formula": "Ni3TeO6", "space_group": "P2_1/c", "property": "effective masses", "method": {"name": "r²SCAN+U without spin–orbit coupling or phonons, as the bare bands' conductivity masses, averaged over each edge's carriers at 300 K", "program": "The DFT code and BoltzTraP2 26.3.1"}, "notes": ["A carrier's mass is the harmonic mean over directions.", "The distance to the next band is the least at one k-point, among the states within 0.1 eV of the edge.", "The moments are held in their order, which a real crystal may have lost at 300 K. Another order, even of nearly the same energy, can halve or double a heavy mass.", "These masses can depend strongly on the U, and with the same U two codes differed by a quarter in one of our tests. Real carriers in such a crystal may hop as small polarons, which are left out.", "The remaining notes are on the crystal's structure and ground state.", "In our tests on oxides of divalent Mn or Ni, the gap in r²SCAN with a U was mostly too narrow, by up to 1.8 eV.", "r²SCAN+U can choose the wrong magnetic order, or give one to a crystal that really has none."], "caution": "Some of these results are doubtful; see the notes after them.", "structure": {"cell": {"a": 5.152, "b": 5.235, "c": 9.172, "beta": 123.27}, "sites": [["Ni", "2a", 0, 0, 0], ["Ni", "4e", 0.2041, 0.0472, 0.7068], ["Te", "2d", 0.5, 0, 0.5], ["O", "4e", 0.1437, 0.1783, 0.4648], ["O", "4e", 0.2203, 0.7082, 0.3969], ["O", "4e", 0.4068, 0.0984, 0.2734]], "relaxed_in": "r²SCAN+U (U = 2.4 eV on Ni)", "starting_structure": "a calculated one from the Open Quantum Materials Database"}, "values": {"electron_mass_mₑ": 0.38, "electron_masses_by_direction_mₑ": {"at 14° from the normal to the ab plane": 0.35, "at 14° from a": 0.39, "along b": 0.41}, "electron_density_of_states_mass_mₑ": 0.37, "effective_density_of_conduction_states_at_300_K_per_cm3": 5.7e+18, "distance_to_the_next_conduction_band_of_its_spin_eV": 0.69, "hole_mass_mₑ": 3.6, "hole_masses_by_direction_mₑ": {"along b": 2.2, "at 17° from the normal to the bc plane": 3.5, "at 17° from c": 11}, "hole_density_of_states_mass_mₑ": 3.2, "effective_density_of_valence_states_at_300_K_per_cm3": 1.4e+20, "distance_to_the_next_valence_band_of_its_spin_eV": 0.01}, "ground_state": {"method": "r²SCAN+U", "program": "dft", "energy_above_hull_meV_per_atom": 66, "magnetic_order": "antiferromagnetic"}, "notes_on_the_results": {"notes": ["The magnetic cell is twice as large as the crystal's primitive cell. That folds the bands, so the next band can be the same one, brought from another wavevector.", "The remaining notes are on the crystal's structure and ground state.", "The crystal lies 66 meV per atom above another structure of this formula, a measured one (COD 2211031) in space group R3."], "on_the_method": {"known_error": "We have no test on magnets or on bands as narrow as its holes', whose masses depend strongly on the functional and the U, and whose real carriers often hop as small polarons."}}, "run_times": {"this_property": ["r²SCAN+U single point with band energies, 8 runs (40 atoms, 96 k-points, spin-polarised): from 44 s (bands at 39 k-points) to 2.2 min (bands at 202 k-points) on 16 vCPUs (AMD EPYC), summing to 13 min.", "BoltzTraP2, band interpolation and Boltzmann transport (40 atoms, 14 bands, 416 irreducible k-points): 14 s on 4 vCPUs (Intel Xeon).", "Together these used 3.6 vCPU-hours."]}}